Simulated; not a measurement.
{"material": "P4/nmm LaOCl(001) on Fm-3m Pd(100)", "what": "A dielectric film's permittivity, and the inverse capacitance of its ideal interface, calculated in r²SCAN+rVV10", "check_against_measurements": "The interface capacitance from this method failed its check against measurements, so it is only an ideal, abrupt interface's and shouldn't be taken for a real device's. On six measured capacitors it did worse than guessing, being about 60 m²/F too low for two of amorphous Al₂O₃, for which sapphire stood in, and from 7 too low to 9 too high for the others. The permittivities were far better than guessing, but also missed the bars that were set beforehand: the static one through a few crystals with soft modes, and the electronic one narrowly.", "cell": {"method": "Both lattices are from r²SCAN+rVV10 in VASP, and the electrode is strained to fit the film. This is the pair's smallest fit, whose faces needn't be those that would grow. The learned potential PET-MAD, with D3's dispersion, relaxed 32 placings and chose the endings and how the two lie. r²SCAN+rVV10 in our DFT code then relaxed the stack to 0.01 eV/Å, within any symmetry that it nearly had, and with the electrode's last 3 Å held where that potential left it. The DFT runs have no spin. It wasn't searched for unstable modes, and nothing tests whether the two would react.", "film": {"bulk_lattice_lengths_A": [4.099, 4.099, 6.889], "atoms": 120, "thickness_between_outer_atoms_A": 32.8, "plane_at_the_interface_before_relaxing": "4 Cl"}, "electrode": {"bulk_lattice_lengths_A": [3.897, 3.897, 3.897], "atoms": 45, "thickness_between_outer_atoms_A": 7.9, "plane_at_the_interface_before_relaxing": "9 Pd", "strain_in_the_plane": "−0.8% and −0.8%"}, "shortest_distance_across": "2.34 Å, from the electrode's Pd to the film's Cl"}, "definitions": "The permittivity is along the film's normal. For a film of thickness t, 1/C per area is t/(ε ε₀) plus this one interface's inverse capacitance, and a capacitor's other interface adds its own. t counts from where the film would begin if all its atoms had the density of its middle, and each Å by which that plane is moved into the film adds 11.29/ε m²/F. A negative value only means that the film acts thinner than t. The added oxide thickness is the same quantity in Å of SiO₂. The electrode's imperfect screening is included. A small part of that, the Fermi level's rise within its bands, was worked out from its levels outside the program. Here t counts from 1.10 Å above the electrode's highest atom. Our DFT code's own output counts t from the input's dielectric_boundary, midway between the two sides, and lacks that small part, so it prints another value.", "with_relaxed_ions": {"method": "r²SCAN+rVV10, on 3×3 k-points with 0.15 eV of Gaussian smearing. A charged sheet over the film draws in 3×10¹² electrons per cm², and the values come from a straight line through the potential's change in the film. The ions relax in its field, at 0 K, with the film free along its normal and in shear but clamped in its plane. Constant forces cancel those that the first relaxation left.", "program": "Our DFT code (PAW, 500 eV)", "known_error": "The permittivity was a median of 4% from measurements at room temperature, on 39 crystals, but four of the five measured above 30 came out 18 to 110% too high. The inverse capacitance failed its check, and in trials on about 40 stacks a thicker film, a tighter relaxation or an electrode's finer k-mesh moved it by up to 0.8 m²/F, but for one that then fell into another structure.", "errors_from_the_lines_bend_and_any_leak_alone": {"permittivity": 0.03, "inverse_capacitance_m2_per_F": 0.05}, "static_permittivity": 10.5, "inverse_interface_capacitance_m2_per_F": -0.5, "added_oxide_thickness_A": -0.2}, "with_frozen_ions": {"method": "r²SCAN+rVV10, on 3×3 k-points with 0.15 eV of Gaussian smearing. A charged sheet over the film draws in 3×10¹² electrons per cm², and the values come from a straight line through the potential's change in the film. The ions are frozen.", "program": "Our DFT code (PAW, 500 eV)", "known_error": "The permittivity was 5% too high on average, against 36 measured crystals. This inverse capacitance wasn't compared with measurements. A k-mesh twice as fine moved it by up to 0.3 m²/F on ten electrodes. VASP repeated it within 0.5 on five of the six stacks that had a value in both codes.", "errors_from_the_lines_bend_and_any_leak_alone": {"permittivity": 0.002, "inverse_capacitance_m2_per_F": 0.03}, "electronic_permittivity": 3.95, "inverse_interface_capacitance_m2_per_F": -1.4, "added_oxide_thickness_A": -0.5}, "bulk_crystal": {"method": "The dielectric response of the film's bulk crystal in r²SCAN+rVV10, along the film's normal, at 0 K and in a fixed cell", "program": "our DFT code", "known_error": "Against measurements, the electronic value was 5% too high on average (41 crystals). The static one was a median of 5% off (43), but up to 60% too high where a mode is soft, and over three times too high in rutile.", "pressure_at_this_lattice_GPa": 0.2, "static_permittivity": 10.5, "electronic_permittivity": 3.95}, "structure": {"about": "As relaxed above. The first 120 atoms are the film's.", "cell_in_the_plane_A": [[8.198, 0.0], [0.0, 8.198]], "symbols": "Cl La O O La Cl Cl La O O La Cl Cl La O O La Cl Cl La O O La Cl Cl La O O La Cl Cl La O O La Cl Cl La O O La Cl Cl La O O La Cl Cl La O O La Cl Cl La O O La Cl Cl La O O La Cl Cl La O O La Cl Cl La O O La Cl Cl La O O La Cl Cl La O O La Cl Cl La O O La Cl Cl La O O La Cl Cl La O O La Cl Cl La O O La Cl Cl La O O La Cl Pd Pd Pd Pd Pd Pd Pd Pd Pd Pd Pd Pd Pd Pd Pd Pd Pd Pd Pd Pd Pd Pd Pd Pd Pd Pd Pd Pd Pd Pd Pd Pd Pd Pd Pd Pd Pd Pd Pd Pd Pd Pd Pd Pd Pd", "positions_A": "2.05 -0.01 48.65; 0.00 2.03 47.25; 0.00 -0.02 46.04; 2.05 2.03 46.04; 2.05 -0.02 44.83; 0.00 2.03 43.50; 2.05 -0.02 41.68; 0.00 2.03 40.35; 0.00 -0.02 39.14; 2.05 2.03 39.14; 2.05 -0.02 37.92; 0.00 2.03 36.59; 2.05 -0.02 34.78; 0.01 2.03 33.45; 0.01 -0.02 32.24; 2.06 2.03 32.24; 2.06 -0.02 31.02; 0.01 2.03 29.69; 2.06 -0.02 27.88; 0.01 2.03 26.55; 0.01 -0.02 25.33; 2.06 2.03 25.33; 2.06 -0.02 24.12; 0.01 2.02 22.79; 2.07 -0.03 20.98; 0.01 2.02 19.65; 0.01 -0.02 18.44; 2.07 2.02 18.44; 2.07 8.17 17.21; 0.04 1.99 15.95; 2.05 4.08 48.65; 0.00 6.13 47.25; 0.00 4.08 46.04; 2.05 6.13 46.04; 2.05 4.08 44.83; 0.00 6.13 43.50; 2.05 4.08 41.68; 0.00 6.13 40.35; 0.00 4.08 39.14; 2.05 6.13 39.14; 2.05 4.08 37.92; 0.00 6.13 36.59; 2.05 4.08 34.78; 0.01 6.13 33.45; 0.01 4.08 32.24; 2.06 6.13 32.24; 2.06 4.08 31.02; 0.01 6.13 29.69; 2.06 4.08 27.88; 0.01 6.13 26.55; 0.01 4.08 25.33; 2.06 6.12 25.33; 2.06 4.08 24.12; 0.01 6.12 22.79; 2.06 4.07 20.98; 8.21 6.12 19.64; 0.01 4.06 18.44; 2.08 6.12 18.44; 2.07 4.07 17.22; 8.21 6.12 16.13; 6.15 -0.01 48.65; 4.10 2.03 47.25; 4.10 -0.02 46.04; 6.15 2.03 46.04; 6.15 -0.02 44.83; 4.10 2.03 43.50; 6.15 -0.02 41.68; 4.10 2.03 40.35; 4.10 -0.02 39.14; 6.15 2.03 39.14; 6.15 -0.02 37.92; 4.10 2.03 36.59; 6.15 -0.02 34.78; 4.10 2.03 33.45; 4.10 -0.02 32.24; 6.15 2.03 32.24; 6.15 -0.02 31.02; 4.11 2.03 29.69; 6.16 -0.02 27.88; 4.11 2.03 26.55; 4.11 -0.02 25.34; 6.16 2.03 25.34; 6.16 -0.02 24.12; 4.11 2.02 22.79; 6.16 -0.02 20.98; 4.12 2.02 19.65; 4.12 -0.02 18.42; 6.16 2.02 18.42; 6.16 -0.03 17.20; 4.07 2.07 15.90; 6.15 4.08 48.65; 4.10 6.13 47.25; 4.10 4.08 46.04; 6.15 6.13 46.04; 6.15 4.08 44.83; 4.10 6.13 43.50; 6.15 4.08 41.68; 4.10 6.13 40.35; 4.10 4.08 39.14; 6.15 6.13 39.14; 6.15 4.08 37.92; 4.10 6.13 36.59; 6.15 4.08 34.78; 4.10 6.13 33.45; 4.10 4.08 32.24; 6.15 6.13 32.24; 6.15 4.08 31.02; 4.11 6.13 29.69; 6.16 4.08 27.88; 4.11 6.13 26.55; 4.11 4.08 25.33; 6.16 6.12 25.33; 6.16 4.08 24.12; 4.11 6.12 22.79; 6.16 4.07 20.98; 4.12 6.12 19.65; 4.12 4.07 18.44; 6.15 6.12 18.44; 6.16 4.06 17.21; 4.15 6.10 15.95; 5.63 0.51 6.00; 7.00 7.34 7.95; 5.63 0.51 9.90; 6.99 7.35 11.85; 5.64 0.49 13.83; 0.16 0.51 6.00; 1.53 7.34 7.95; 0.17 0.51 9.90; 1.53 7.35 11.87; 0.16 0.48 13.86; 2.90 0.51 6.00; 4.26 7.34 7.95; 2.90 0.51 9.90; 4.26 7.33 11.86; 2.89 0.49 13.84; 5.63 5.97 6.00; 7.00 4.60 7.95; 5.63 5.97 9.90; 6.98 4.60 11.87; 5.66 5.98 13.86; 0.16 5.97 6.00; 1.53 4.60 7.95; 0.17 5.97 9.93; 1.54 4.59 11.89; 0.15 5.98 13.80; 2.90 5.97 6.00; 4.26 4.60 7.95; 2.89 5.97 9.91; 4.26 4.61 11.87; 2.84 5.98 13.86; 5.63 3.24 6.00; 7.00 1.87 7.95; 5.63 3.24 9.90; 7.00 1.87 11.86; 5.65 3.25 13.84; 0.16 3.24 6.00; 1.53 1.87 7.95; 0.17 3.24 9.91; 1.53 1.88 11.87; 0.16 3.29 13.86; 2.90 3.24 6.00; 4.26 1.87 7.95; 2.90 3.24 9.90; 4.26 1.87 11.86; 2.88 3.25 13.88"}, "run_times": ["structure search with the learned potential PET-MAD and D3 (165 atoms): 142 s on 16 vCPUs (AMD EPYC).", "r²SCAN+rVV10 relaxation of the stack in our DFT code (165 atoms): 641 s on 16 vCPUs (AMD EPYC).", "r²SCAN+rVV10 gating of the stack with frozen ions in our DFT code (165 atoms): 685 s on 32 vCPUs (AMD EPYC).", "r²SCAN+rVV10 gating of the stack with relaxed ions in our DFT code (165 atoms): 1,756 s on 60 vCPUs (AMD EPYC).", "r²SCAN+rVV10 dielectric response of the bulk crystal in our DFT code (6 atoms): 34 s on 16 vCPUs (AMD EPYC)."]}